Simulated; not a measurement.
{"formula": "CuMgVO4", "space_group": "Cmcm", "property": "point defect", "of": {"defect": "O vacancy", "site": ["O", "8g", 0.2479, 0.0231, 0.25]}, "method": {"name": "r²SCAN supercell at one k-point, searched from several starting structures in PBEsol, corrected for its size, and set against HSE06's band edges", "program": "VASP 6.6.1, with our DFT code for the band edges and the permittivity, and pydefect 0.10.1 for the correction", "known_error": "Seven anion vacancies' levels were 0.6 eV from measured ones on average; formation energies were 0.5 eV off for Schottky and Frenkel pairs, nearly all in halides, and a like calculation of neutral oxygen vacancies was 0.8 eV off."}, "notes": ["O₂ is taken as no richer than at 1000 K and 1 bar, and all else is at 0 K.", "Only the nearest neighbours are listed, so longer bonds may be left out. In such a compound of V, HSE06's gap may be too wide as well as too narrow, and the levels' depths err with it. The edges' error also passes into the formation energies of charged states, and of those with a shallow or localised carrier.", "The remaining notes are on the crystal's structure and ground state.", "r²SCAN binds monovalent Cu in oxides too weakly against divalent Cu and the metal, by about 0.1 eV for each Cu atom in our test against measurement. So it makes Cu₂O unstable against CuO and Cu, though the real one is stable.", "r²SCAN puts Cu's and Ag's filled d levels too high, so such a compound's gap is typically 0.8 to 1.5 eV too narrow, and can close."], "caution": "Some of these results are doubtful; see the notes after them.", "values": {"host_band_gap_eV": 2.64, "stable_charges": [2, 0], "further_charges_may_be_stable": true, "transition_levels": [{"charges": "+2/0", "above_valence_band_eV": 1.48, "below_conduction_band_eV": 1.16}], "formation_energy_with_fermi_level_at_valence_band_top_eV": {"+2": 0.58, "+1": 2.12, "0": 3.53}, "formation_energy_with_fermi_level_in_mid_gap_eV": 3.22, "growth_for_these_energies": {"favours_the_defect": "most", "chemical_potentials_from_elements_at_0_K_eV": {"O": -1.54}, "in_equilibrium_with": ["the phases into which the crystal would decompose, in its place", "elemental Cu", "solid CuO from the Materials Project"]}, "capture_of_a_carrier": {"charge_before": 0, "captures": "hole", "zero_phonon_line_eV": 1.41, "relaxation_energy_eV": 0.74, "mean_phonon_energy_meV": 24, "huang_rhys_factor": 31.2, "classical_barrier_to_nonradiative_capture_eV": 0.16, "emission_peak_if_radiative_eV": 0.68, "emission_width_at_300_K_eV": 0.47}}, "structure": {"cell": {"a": 5.7, "b": 8.624, "c": 6.246}, "sites": [["Cu", "4c", 0, 0.3362, 0.25], ["Mg", "4a", 0, 0, 0], ["V", "4c", 0, 0.6436, 0.25], ["O", "8f", 0, 0.2412, 0.5299], ["O", "8g", 0.2479, 0.0231, 0.25]], "relaxed_in": "r²SCAN", "starting_structure": "a calculated one from the Materials Project"}, "ground_state": {"method": "r²SCAN", "program": "our DFT code", "energy_above_hull_meV_per_atom": 19, "magnetic_order": "none"}, "notes_on_the_results": {"notes": ["Charges from +2 to 0 were calculated, in a supercell of 84 atoms whose images lie 9.6 Å apart. There, at one mean-value k-point, away from Γ, VASP relaxed eight defect structures with PBEsol, and then, with r²SCAN, the best at each charge that the defect held. A relaxation stops, often at its first step in the second functional, once it is predicted to gain under 4 meV more in the first or 8 meV in the second, and that gain is counted. One that runs out of steps may have up to 50 meV left. The size correction (after Kumagai and Oba) uses a static permittivity of 9.6 to 16.5 by axis. Of two sites it is on the one that is lowest at a charge of +2, by 1.45 eV in PBEsol. Its other charges were started only there, and on another site its levels may differ.", "Aligned by the mean electrostatic potential, HSE06's valence-band top lies 0.94 eV below r²SCAN's, and its conduction-band bottom 0.35 eV above r²SCAN's, whose gap is 1.35 eV with the supercell's settings. Unless it is said below, a deep level stays put while those edges move, so its depth changes by that edge's shift.", "The level (+2/0) takes more than one electron at once, but there the charge +1 lies 0.06 eV higher, so near that a negative U isn't shown.", "At a charge of +2, one V atom nearby moves 1.3 Å away from the site, and then has 3 O at 1.71 to 1.77 Å. At a charge of 0, its nearest V (at first 1.77 Å away) moves about 0.2 Å outwards, its 2 nearest Mg (at first 2.12 Å away) move about 0.1 Å outwards, and its nearest Cu (at first 2.16 Å away) moves about 0.55 Å inwards.", "These energies put the crystal 19 meV per atom above its competing phases of other formulas, which is within the functional's error, so it is taken as level with them, which narrows the chemical potentials' range or fixes them.", "At a charge of 0 the defect can capture a hole from the valence-band top, which frees 1.41 eV. The atoms then move, by 6.7 amu^½ Å in mass-weighted distance, and give 0.74 eV to phonons, so the emission peaks at 0.68 eV. Of that relaxation, 0.17 eV is the correction for the cell's size, mostly for the ions' polarisation beyond it. The motion and its forces are only those within the cell. By the forces that set off that motion, the phonons' mean energy is 24 meV, and so the Huang–Rhys factor is 31. That makes the band 0.31 eV wide at half its height in the cold, and 0.47 eV at 300 K. The two states' parabolas cross 0.16 eV up, which is the classical barrier to capture without light. Any error in HSE06's gap passes into these energies. This capture is at the level (+1/0), 1.41 eV above the valence-band top and 1.22 eV below the conduction-band bottom. That isn't among the levels above, since the state at a charge of +1 misses being stable by 0.06 eV where it comes nearest. In that state, with one unpaired electron and 59% of the atoms' spin on one V, its nearest V (at first 1.77 Å away) moves about 0.4 Å outwards, its 2 nearest Mg (at first 2.12 Å away) move about 0.2 Å outwards, and its nearest Cu (at first 2.16 Å away) moves about 0.2 Å outwards. Stiff modes rule the phonons' mean energy, so the Huang–Rhys factor is a lower bound. The hole is taken from its band's edge, though by this method it first traps itself in this crystal, by 0.19 eV, which would lower the zero-phonon line by as much. In our tests in GaN, this method's emission peaks were 0.15 to 0.9 eV too low.", "No run was made at a negative charge, since the search stops where PBEsol shows no level of the defect's own for more electrons, so such a state isn't ruled out."]}, "run_times": {"this_property": ["Our DFT code, r²SCAN single point (14 atoms, 60 k-points): 9 s on 4 vCPUs (AMD EPYC).", "Our DFT code, HSE06 single point with band energies (14 atoms, 180 k-points, bands at 3 k-points): 1.7 min on 16 vCPUs (AMD EPYC).", "Our DFT code, r²SCAN single point with band energies (14 atoms, 180 k-points, bands at 4 k-points): 14 s on 4 vCPUs (AMD EPYC).", "Our DFT code, r²SCAN DFPT Γ-point phonons, permittivity and Born charges with their ground state (14 atoms, 128 k-points, further k-points of its own for the field's response): 36 s on 16 vCPUs (AMD EPYC).", "pydefect, finite-size charge corrections, 9 runs: 2 to 3 s each on 4 vCPUs (AMD EPYC), summing to 24 s.", "Its runs, timed or not, include those on the perfect crystal, and any on an element, but not those behind its hull of competing phases."]}}